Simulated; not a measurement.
{"formula": "InSn2I5", "space_group": "I4/mcm", "property": "orbital make-up of the electronic states", "method": {"name": "r²SCAN+rVV10, with Löwdin's projections of the states", "program": "our DFT code", "known_error": "In our tests on 61 crystals, our DFT code and VASP agreed within 0.05 eV on a centre and 1 point on a share nine times in ten, but another choice of orbitals often changes a share by 10 to 60% of itself, and typically moves a centre by 0.1 eV, or by 0.3 for an early metal's d and 0.7 for a metal's p."}, "notes": ["Our DFT code projects the states on free atoms' orbitals, made orthogonal by Löwdin's method, and our own script averages over energy, so counts and shares are approximate.", "A shell's centre is the mean energy of the middle 80% of its filled states, over all its element's atoms, and its marks are the means around their 10% and 90% points. Its count includes its share of the bonds, so a formally empty shell has one too.", "Energies are from the valence-band top, and states are counted down to −17 eV. A shell may have gaps between its marks, so its centre is a mean and needn't be a level. Weight in a distant band can pull a mark far out, and the centre too.", "The shares of the highest filled and the lowest empty state are means over any states that are degenerate with them. Those within 0.3 eV can differ, since a flatter band nearby can outweigh that state.", "The rest of the states lies in shells that aren't named, such as most elements' outer s, or in no orbital, as between the atoms.", "These states are calculated without spin–orbit coupling, which would split I 5p, In 5p and Sn 5p.", "The remaining notes are on the crystal's structure and ground state.", "The gap of a halide in r²SCAN+rVV10 is typically 25 to 35% too narrow, by our tests.", "With spin–orbit coupling a gap in r²SCAN+rVV10 is usually too narrow, so it needn't be nearer the real one than the gap without."], "structure": {"cell": {"a": 8.766, "c": 15.226}, "sites": [["In", "4a", 0, 0, 0.25], ["Sn", "8h", 0.1724, 0.6724, 0], ["I", "4c", 0, 0, 0], ["I", "16l", 0.159, 0.659, 0.3584]], "relaxed_in": "r²SCAN+rVV10", "starting_structure": "a calculated one from the Materials Project"}, "values": {"filled_shells": {"In 5s": {"electrons_per_atom": 2.0, "centre_eV": -2.63, "lower_mark_eV": -4.3, "upper_mark_eV": -0.4}, "In 5p": {"electrons_per_atom": 0.9, "centre_eV": null, "lower_mark_eV": null, "upper_mark_eV": -1.1}, "Sn 5s": {"electrons_per_atom": 1.9, "centre_eV": -5.5, "lower_mark_eV": -7.6, "upper_mark_eV": -0.7}, "Sn 5p": {"electrons_per_atom": 1.7, "centre_eV": null, "lower_mark_eV": null, "upper_mark_eV": -1.2}, "I 5p": {"electrons_per_atom": 5.2, "centre_eV": -1.83, "lower_mark_eV": -4.0, "upper_mark_eV": -0.6}}, "shares_within_0.3_eV_of_the_valence_band_top_percent": {"I 5p": 73, "Sn 5s": 12, "In 5s": 9, "Sn 5p": 4, "In 5p": 1, "the rest": 1}, "shares_within_0.3_eV_of_the_conduction_band_bottom_percent": {"Sn 5p": 90, "I 5p": 5, "In 5p": 1, "the rest": 4}, "shares_of_the_highest_filled_state_percent": {"I 5p": 71, "Sn 5s": 13, "In 5s": 11, "Sn 5p": 4, "the rest": 1}, "shares_of_the_lowest_empty_state_percent": {"Sn 5p": 95, "I 5p": 2, "the rest": 3}}, "ground_state": {"method": "r²SCAN+rVV10", "program": "our DFT code", "energy_above_hull_meV_per_atom": 12, "magnetic_order": "none"}, "notes_on_the_results": {"notes": ["Part of In 5p lies far down, among the s bands, which pull its lower mark down to −12.3 eV, and can pull its centre too, which comes out at −3.68 eV, so neither is given as a value.", "Part of Sn 5p lies far down, among the s bands, which pull its lower mark down to −11.2 eV, and can pull its centre too, which comes out at −3.46 eV, so neither is given as a value."]}, "run_times": {"this_property": ["Our DFT code, r²SCAN+rVV10 single point with density of states (16 atoms, 4×4×4 k-mesh, 8×8×8 k-mesh for the density of states): 44 s on 16 vCPUs (AMD EPYC)."]}}